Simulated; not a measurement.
{"formula": "ScMo", "space_group": "Imma", "property": "Bader charges", "method": {"name": "r²SCAN, with Bader's analysis of the density", "program": "our DFT code", "known_error": "In our tests on over 100 crystals, our DFT code's and VASP's mean charges of an element differed by 0.01 e in the median, and by about 0.3 e at most, in perchlorates, where our DFT code's match a calculation with all the electrons."}, "notes": ["A Bader charge is not an oxidation state: in a salt it's usually smaller, and in an alloy it also counts how the atoms share the space.", "Our own script averages the atoms' charges, and gives any maximum of the density on a bond between two like atoms of a non-metal or metalloid to those atoms.", "Electrons between the atoms, as in an electride, count as an atom's unless the density has a maximum there."], "caution": "The crystal's structure or ground state is in some doubt; see the notes after the results.", "values": {"mean_charges_e": {"Sc": 1.34, "Mo": -1.34}, "mean_basin_volumes_Å3": {"Sc": 12.2, "Mo": 26.2}}, "structure": {"cell": {"a": 3.327, "b": 4.845, "c": 9.515}, "sites": [["Sc", "4e", 0, 0.25, 0.1108], ["Mo", "4e", 0, 0.25, 0.6559]], "relaxed_in": "r²SCAN", "starting_structure": "a calculated one from the Alexandria database"}, "ground_state": {"method": "r²SCAN", "program": "our DFT code", "energy_above_hull_meV_per_atom": 67, "magnetic_order": "none"}, "notes_on_the_results": {"notes": ["The remaining notes are on the crystal's structure and ground state.", "Another structure of this formula, one from Alexandria in space group P4/nmm, lies 48 meV per atom below the crystal."]}, "run_times": {"this_property": ["Our DFT code, r²SCAN single point with Bader charges (4 atoms, 2,880 k-points): 29 s on 4 vCPUs (AMD EPYC)."]}}